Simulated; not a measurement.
{"formula": "LaAuIn6", "space_group": "P4/mmm", "property": "relaxed structure and formation energy", "method": {"name": "r²SCAN", "program": "dft", "known_error": "On alloys and other crystals with few anions or none in our tests, it missed measured formation enthalpies by 0.05 eV per atom and volumes by 1.5% on average. Its competing phases and elements may have used any of our builds. Put on one zero, their energies agreed within 0.13 meV per atom in nine of ten, but about one magnetic run in fifty ended in another state."}, "notes": ["A learned potential took the relaxation's first steps, and DFT finished it. No distortion of lower symmetry was looked for, except any that an order of spins or orbitals brings, so the crystal may be unstable against one.", "The values with spin–orbit coupling rest on a further run, with no atom moved. All the others leave it out.", "The hull is built from a list of measured and predicted phases of these elements, in the same method. Most of those were relaxed by a learned potential and then loosely by DFT, which in a few left the potential's cell as it was.", "In our tests the cohesive energies of 22 transition metals missed by 0.4 eV per atom on average, and a compound carries its elements' errors in proportion.", "The states at the Fermi level are averaged over about 0.1 eV.", "A label such as In1 counts that element's sites, in the structure's order.", "The formation energy is relative to double hcp La, fcc Au and tetragonal In.", "Our list of phases has no other structure of this formula, so none was compared."], "structure": {"cell": {"a": 4.907, "c": 8.709}, "sites": [["La", "1a", 0, 0, 0], ["Au", "1b", 0, 0, 0.5], ["In", "2h", 0.5, 0.5, 0.1542], ["In", "4i", 0, 0.5, 0.3284]], "relaxed_in": "r²SCAN", "before_relaxation": {"source": "a calculated one from the Alexandria database", "space_group": "P4/mmm", "cell": {"a": 4.925, "c": 8.857}, "sites": [["La", "1a", 0, 0, 0], ["Au", "1b", 0, 0, 0.5], ["In", "2h", 0.5, 0.5, 0.1526], ["In", "4i", 0, 0.5, 0.3276]]}}, "values": {"formation_energy_eV_per_atom": -0.357, "energy_above_hull_meV_per_atom": 63, "cohesive_energy_eV_per_atom": 3.08, "band_gap_eV": 0.0, "states_at_fermi_level_per_eV_per_atom": 0.26, "unenhanced_sommerfeld_coefficient_mJ_per_K2_per_mol_of_atoms": 0.61, "density_g_per_cm3": 8.12, "volume_Å3_per_atom": 26.21, "magnetic_order": "none", "formation_energy_with_spin_orbit_eV_per_atom": -0.366, "band_gap_with_spin_orbit_eV": 0.0, "states_at_fermi_level_with_spin_orbit_per_eV_per_atom": 0.24, "dimensions_of_bonding": 3, "is_polar": false, "nearest_neighbours_Å": {"In–In": 2.69, "Au–In": 2.87, "La–In": 3.72}, "neighbours": {"La": "16 In (8 at 3.72 and 8 at 3.77 Å)", "Au": "8 In at 2.87 Å [cube]", "In1": "5 In (1 at 2.69 and 4 at 2.88 Å) and 4 La at 3.72 Å", "In2": "2 Au at 2.87 Å, 7 In (2 at 2.88, 1 at 2.99 and 4 at 3.47 Å) and 2 La at 3.77 Å"}, "lowest_mixture_of_other_formulas": [{"formula": "AuIn2", "space_group": "Fm-3m", "share_of_atoms": 0.375, "formation_energy_eV_per_atom": -0.312, "structure_is_from": "the Materials Project"}, {"formula": "LaIn3", "space_group": "P6_3/mmc", "share_of_atoms": 0.333, "formation_energy_eV_per_atom": -0.598, "structure_is_by_analogy": true}, {"formula": "LaIn6", "space_group": "P4/nbm", "share_of_atoms": 0.292, "formation_energy_eV_per_atom": -0.353, "structure_is_by_analogy": true}], "energy_above_that_mixture_meV_per_atom": 63}, "notes_on_the_results": {"notes": ["No lower state came from starting with parallel or opposed spins.", "Its electrons could fill whole bands, but these overlap the next by at least 1.21 eV."]}, "run_times": {"relaxation_and_ground_state": ["The learned potential PET-MAD, first guess at the structure, which DFT may not use (8 atoms): 14 s on 4 vCPUs (AMD EPYC).", "r²SCAN single point, 9 runs: from 7 s (8 atoms, 144 k-points, light settings) to 28 s (16 atoms, 72 k-points, spin-polarised, light settings) on 4 vCPUs (Intel Xeon), summing to 2.5 min.", "r²SCAN single point (16 atoms, 72 k-points, spin-polarised, light settings): 12 s on 16 vCPUs (Intel Xeon).", "r²SCAN relaxation (8 atoms, 192 k-points, 6 steps): 21 s on 4 vCPUs (Intel Xeon).", "r²SCAN single point with band energies (8 atoms, 192 k-points, bands at 123 k-points): 9 s on 16 vCPUs (Intel Xeon).", "r²SCAN single point with density of states (8 atoms, 108 k-points, 864-point k-mesh for the density of states): 10 s on 4 vCPUs (Intel Xeon).", "r²SCAN+SOC single point with density of states (8 atoms, 108 k-points, 864-point k-mesh for the density of states): 17 s on 16 vCPUs (AMD EPYC).", "Together these used 23 vCPU-minutes."]}}